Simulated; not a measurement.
{"formula": "ScAg8Al4", "space_group": "I4/mmm", "property": "relaxed structure and formation energy", "method": {"name": "r²SCAN", "program": "dft", "known_error": "On alloys and other crystals with few anions or none in our tests, it missed measured formation enthalpies by 0.05 eV per atom and volumes by 1.5% on average. Its competing phases and elements may have used any of our builds. Put on one zero, their energies agreed within 0.13 meV per atom in nine of ten, but about one magnetic run in fifty ended in another state."}, "notes": ["A learned potential took the relaxation's first steps, and DFT finished it. No distortion of lower symmetry was looked for, except any that an order of spins or orbitals brings, so the crystal may be unstable against one.", "The hull is built from a list of measured and predicted phases of these elements, in the same method. Most of those were relaxed by a learned potential and then loosely by DFT, which in a few left the potential's cell as it was.", "In our tests the cohesive energies of 22 transition metals missed by 0.4 eV per atom on average, and a compound carries its elements' errors in proportion.", "The states at the Fermi level are averaged over about 0.1 eV.", "A label such as Ag1 counts that element's sites, in the structure's order.", "The formation energy is relative to hcp Sc (ferromagnetic in r²SCAN, unlike the real metal; the moments lower that metal by about 40 meV per Sc atom), fcc Ag and fcc Al.", "Our list of phases has no other structure of this formula, so none was compared."], "values": {"formation_energy_eV_per_atom": -0.146, "energy_above_hull_meV_per_atom": 27, "cohesive_energy_eV_per_atom": 3.33, "band_gap_eV": 0.0, "states_at_fermi_level_per_eV_per_atom": 0.37, "unenhanced_sommerfeld_coefficient_mJ_per_K2_per_mol_of_atoms": 0.87, "density_g_per_cm3": 7.54, "volume_Å3_per_atom": 17.2, "magnetic_order": "none", "dimensions_of_bonding": 3, "is_polar": false, "nearest_neighbours_Å": {"Ag–Al": 2.67, "Sc–Ag": 3.11}, "neighbours": {"Sc": "12 Ag (4 at 3.11 and 8 at 3.32 Å) and 8 Al at 3.50 Å", "Ag1": "4 Al at 2.77 Å, 9 Ag (5 at 2.90 to 2.98 and 4 at 3.38 Å) and 1 Sc at 3.11 Å", "Ag2": "4 Al at 2.67 Å, 6 Ag (2 at 2.79, 2 at 2.90 and 2 at 2.98 Å) and 2 Sc at 3.32 Å [distorted icosahedron]", "Al": "8 Ag (4 at 2.67 and 4 at 2.77 Å), 2 Al at 2.67 Å and 2 Sc at 3.50 Å [icosahedron]"}, "lowest_mixture_of_other_formulas": [{"formula": "Ag4Al", "space_group": "P2_13", "share_of_atoms": 0.692, "formation_energy_eV_per_atom": -0.062, "structure_is_by_analogy": true}, {"formula": "ScAl3", "space_group": "Pm-3m", "share_of_atoms": 0.185, "formation_energy_eV_per_atom": -0.481, "structure_is_from": "the Materials Project"}, {"formula": "ScAg2Al", "space_group": "Fm-3m", "share_of_atoms": 0.123, "formation_energy_eV_per_atom": -0.327, "structure_is_from": "the Materials Project"}], "energy_above_that_mixture_meV_per_atom": 27}, "structure": {"cell": {"a": 9.147, "c": 5.344}, "sites": [["Sc", "2a", 0, 0, 0], ["Ag", "8i", 0.3403, 0, 0], ["Ag", "8j", 0.2842, 0.5, 0], ["Al", "8f", 0.25, 0.25, 0.25]], "relaxed_in": "r²SCAN", "before_relaxation": {"source": "a calculated one from the Alexandria database", "space_group": "I4/mmm", "cell": {"a": 9.248, "c": 5.376}, "sites": [["Sc", "2a", 0, 0, 0], ["Ag", "8i", 0.3393, 0, 0], ["Ag", "8j", 0.2845, 0.5, 0], ["Al", "8f", 0.25, 0.25, 0.25]]}}, "notes_on_the_results": {"notes": ["No lower state came from starting with parallel or opposed spins."]}, "run_times": {"relaxation_and_ground_state": ["The learned potential PET-MAD, first guess at the structure, which DFT may not use (13 atoms): 36 s on 4 vCPUs (AMD EPYC).", "r²SCAN single point, 7 runs (13 atoms): from 10 s (160 k-points, light settings) to 21 s (384 k-points) on 4 vCPUs (AMD EPYC), summing to 1.8 min.", "r²SCAN single point, 3 runs (26 atoms, spin-polarised, light settings): from 13 s (80 k-points) to 25 s (96 k-points) on 16 vCPUs (AMD EPYC), summing to 55 s.", "r²SCAN relaxation (13 atoms, 160 k-points, 4 steps): 10 s on 16 vCPUs (AMD EPYC).", "r²SCAN single point with band energies (13 atoms, 180 k-points, bands at 129 k-points): 10 s on 16 vCPUs (AMD EPYC).", "Together these used 30 vCPU-minutes."]}}